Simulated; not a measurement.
{"series": "RhF6*, on the clean faces of conductors", "what_changes": "the face", "about": "These values are gathered from the members' own records, and the series may have further members that aren't given here. A pair of members is compared in the methods that have both. The methods disagree on it if two put it in opposite orders, each by more than any stated margin, and it's otherwise too close to tell if one is within that margin. Signs are counted likewise. A percentage is null where the mean size is within the margin. Agreement between methods doesn't show that they're right.", "quantities": [{"quantity": "the energy of RhF6(g) → RhF6*, in eV", "methods_and_checks": ["Plane-wave PAW DFT. rev-vdW-DF2 made the structures and vibrations, from starts that learned potentials proposed, and r²SCAN+rVV10, optB88-vdW and RPBE are single points on those structures. optB88-vdW is close kin to rev-vdW-DF2, so their agreement shows little, and RPBE has no dispersion, so it binds large fragments too weakly. A star marks what is adsorbed. Each fragment is alone in its cell on a clean face, where a film that grows is crowded and rough. Energies are electronic, with no zero-point energy unless they say so. Against 9 binding energies of H, O and small molecules on Ru, Rh and Ir, derived from measurements, the mean absolute error was 0.33 eV (29% of the mean size) in rev-vdW-DF2, 0.49 (43%) in r²SCAN+rVV10, 0.33 (29%) in optB88-vdW and 0.29 (25%) in RPBE. In rev-vdW-DF2, all of them were too strong. RPBE's error is mostly that of NH₃ and two alkanes, which it binds too weakly or not at all. In rev-vdW-DF2, 7 differences between them of over 0.2 eV (0.61 on average) were 25% off, and 100% had the right sign. So rev-vdW-DF2 missed our pass mark (0.2 eV and 25%, with differences under 50% off and 85% right in sign). Trends between faces are barely tested. No measured case had a halogen, a precursor or a large ligand, or was on Mo or a compound. In all 26 whole reactions that were checked against tabulated enthalpies (of metal halides, carbonyls and RuO₄), all four methods put the way from the gaseous precursor to the film too far uphill, by a mean 1.6 to 1.9 eV a molecule (47% to 57% of the mean size). Their spread doesn't show this error, and how it's shared among the steps is unknown."], "members": [{"member": "MnP-type RhSi(011)", "rev-vdW-DF2": -6.28, "r²SCAN+rVV10": -6.87, "optB88-vdW": -6.59, "RPBE": -5.44}, {"member": "Rh(111)", "note": "It has a moment, but r²SCAN+rVV10 would make the whole slab a magnet. So that method ran without spin, and its energy includes rev-vdW-DF2's change with spin, of -0.07 eV.", "rev-vdW-DF2": -4.08, "r²SCAN+rVV10": -4.72, "optB88-vdW": -4.31, "RPBE": -3.06}, {"member": "RhAl(110)", "note": "In DFT 1 of its 2 starts didn't stay whole, and the lowest of those became RhF5* + F*, so this minimum may be a high and short-lived one, whose energy is no guide to how strongly the face binds it.", "rev-vdW-DF2": -5.4, "r²SCAN+rVV10": -6.0, "optB88-vdW": -5.74, "RPBE": -4.34}], "agreement": {"margin": 0.05, "all methods but RPBE": {"on_each_member's_sign": {"agree": 3, "disagree": 0}, "on_each_pair's_order": {"agree": 3, "disagree": 0}}, "all methods": {"on_each_member's_sign": {"agree": 3, "disagree": 0}, "on_each_pair's_order": {"agree": 3, "disagree": 0}}, "r²SCAN+rVV10 against rev-vdW-DF2": {"on_each_member's_sign": {"agree": 3, "disagree": 0}, "on_each_pair's_order": {"agree": 3, "disagree": 0}, "mean_difference": -0.61, "mean_absolute_difference_as_percent_of_the_mean_size": 11.6, "mean_absolute_difference_in_changes_between_members_as_percent_of_their_mean_size": 2.3}, "optB88-vdW against rev-vdW-DF2": {"on_each_member's_sign": {"agree": 3, "disagree": 0}, "on_each_pair's_order": {"agree": 3, "disagree": 0}, "mean_difference": -0.293, "mean_absolute_difference_as_percent_of_the_mean_size": 5.6, "mean_absolute_difference_in_changes_between_members_as_percent_of_their_mean_size": 5.0}, "RPBE against rev-vdW-DF2": {"on_each_member's_sign": {"agree": 3, "disagree": 0}, "on_each_pair's_order": {"agree": 3, "disagree": 0}, "mean_difference": 0.973, "mean_absolute_difference_as_percent_of_the_mean_size": 18.5, "mean_absolute_difference_in_changes_between_members_as_percent_of_their_mean_size": 10.0}}}]}